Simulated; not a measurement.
{"formula": "VTeO4", "space_group": "P2_1/c", "property": "effective masses", "method": {"name": "r²SCAN+U+rVV10 without spin–orbit coupling or phonons, as the bare bands' conductivity masses, averaged over each edge's carriers at 300 K", "program": "The DFT code and BoltzTraP2 26.3.1"}, "notes": ["The layers lie in the bc plane.", "By the lengths of its bonds it only just counts as layered, so the mass within its layers needn't be that of separate sheets.", "A carrier's mass is the harmonic mean over directions.", "The distance to the next band is the least at one k-point, among the states within 0.1 eV of the edge.", "A density-of-states mass is that of one band with both spins which would hold as many carriers.", "The moments are held in their order, which a real crystal may have lost at 300 K. Another order, even of nearly the same energy, can halve or double a heavy mass.", "These masses can depend strongly on the U, and with the same U two codes differed by a quarter in one of our tests. Real carriers in such a crystal may hop as small polarons, which are left out.", "Coordinates of k are in the reciprocal axes of the conventional cell.", "The remaining notes are on the crystal's structure and ground state.", "A real form can lie above another if it is made at high pressure or temperature. DFT can also misrank two forms, as r²SCAN puts rutile above anatase, and hcp Co above bcc.", "r²SCAN+U+rVV10 can choose the wrong magnetic order, or give one to a crystal that really has none.", "A U can give moments to a compound with one d electron that really has none, as it does the metal SrVO₃, and VO₂, whose ions really pair."], "caution": "Some of these results are doubtful; see the notes after them.", "structure": {"cell": {"a": 4.27, "b": 13.406, "c": 5.423, "beta": 91.14}, "sites": [["V", "4e", 0.1684, 0.1597, 0.1642], ["Te", "4e", 0.4538, 0.6096, 0.8558], ["O", "4e", 0.2118, 0.6638, 0.3266], ["O", "4e", 0.2465, 0.0797, 0.8762], ["O", "4e", 0.2939, 0.2223, 0.4835], ["O", "4e", 0.3169, 0.0466, 0.3704]], "relaxed_in": "r²SCAN+U+rVV10 (U = 1 eV on V)", "starting_structure": "a measured one from the Crystallography Open Database"}, "values": {"electron_mass_mₑ": 3.1, "electron_masses_by_direction_mₑ": {"at 18° from c": 1.9, "at 18° from the normal to the bc plane": 4.4, "along b": 4.7}, "electron_mass_within_layers_mₑ": 2.8, "electron_density_of_states_mass_mₑ": 3.4, "effective_density_of_conduction_states_at_300_K_per_cm3": 1.5e+20, "conduction_bottom_at": "near k = (0.05, 0, −0.32)", "distance_to_the_next_conduction_band_of_its_spin_eV": 0.0, "distance_to_the_conduction_bottom_of_the_other_spin_eV": 0.31, "hole_mass_mₑ": 5.6, "hole_masses_by_direction_mₑ": {"at 4° from the normal to the ab plane": 2.5, "along b": 12, "at 4° from a": 22}, "hole_mass_within_layers_mₑ": 4.1, "hole_density_of_states_mass_mₑ": 6.8, "effective_density_of_valence_states_at_300_K_per_cm3": 4.4e+20, "valence_top_at": "near k = (0.37, 0, −0.4)", "distance_to_the_next_valence_band_of_its_spin_eV": 0.0, "distance_to_the_valence_top_of_the_other_spin_eV": 1.64}, "ground_state": {"method": "r²SCAN+U+rVV10", "program": "dft", "energy_above_hull_meV_per_atom": 15, "magnetic_order": "ferromagnetic", "kind_of_order_is_decided_in_this_method": false}, "notes_on_the_results": {"notes": ["The gap of these bands, 2.00 eV, is well under HSE06's, 3.41, but HSE06 can overstate the gaps of such compounds, so either may be the nearer.", "The remaining notes are on the crystal's structure and ground state.", "The crystal lies 15 meV per atom above another structure of this formula, one from the Materials Project in space group P2_1/c too but with its atoms arranged differently.", "The magnetic order is undecided, since the lowest states are too close to rank with confidence.", "The gap depends on the order: in r²SCAN+U+rVV10 and on the same k-points, another state, with opposed spins and no net moment, has a gap that is 0.13 eV wider."], "on_the_method": {"known_error": "We have no test on magnets or on bands as narrow as its electrons' and holes', whose masses depend strongly on the functional and the U, and whose real carriers often hop as small polarons."}}, "run_times": {"this_property": ["r²SCAN+U+rVV10 single point with band energies, 6 runs (24 atoms, 180 k-points, spin-polarised): from 32 s (bands at 2 k-points) to 80 s (bands at 287 k-points) on 16 vCPUs (AMD EPYC), summing to 5.9 min.", "BoltzTraP2, band interpolation and Boltzmann transport (24 atoms, 14 bands, 566 irreducible k-points): 10 s on 4 vCPUs (AMD EPYC).", "Together these used 96 vCPU-minutes."]}}